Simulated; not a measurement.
{"formula": "Sr5(BO3)3Cl", "space_group": "C222_1", "property": "orbital make-up of the electronic states", "method": {"name": "r²SCAN, with Löwdin's projections of the states", "program": "our DFT code", "known_error": "In our tests on 61 crystals, our DFT code and VASP agreed within 0.05 eV on a centre and 1 point on a share nine times in ten, but another choice of orbitals often changes a share by 10 to 60% of itself, and typically moves a centre by 0.1 eV, or by 0.3 for an early metal's d and 0.7 for a metal's p."}, "notes": ["Our DFT code projects the states on free atoms' orbitals, made orthogonal by Löwdin's method, and our own script averages over energy, so counts and shares are approximate.", "A shell's centre is the mean energy of the middle 80% of its filled states, over all its element's atoms, and its marks are the means around their 10% and 90% points. Its count includes its share of the bonds, so a formally empty shell has one too.", "What a shell has below the lowest energy that is counted, as in the 2s bands of N, O and F, is left out, so its count can be short.", "Energies are from the valence-band top, and states are counted down to −12 eV. A shell may have gaps between its marks, so its centre is a mean and needn't be a level. Weight in a distant band can pull a mark far out, and the centre too.", "The shares of the highest filled and the lowest empty state are means over any states that are degenerate with them. Those within 0.3 eV can differ, since a flatter band nearby can outweigh that state.", "The empty d shell of Sr is projected on for the shares, and not for the counts.", "The d shell of Sr is wide enough to take in part of the neighbours' states, so its weight in the filled states can be too high.", "The remaining notes are on the crystal's structure and ground state.", "The gap in r²SCAN is typically 20 to 30% too narrow, by our tests."], "caution": "Some of these results are doubtful; see the notes after them.", "values": {"filled_shells": {"B 2p": {"electrons_per_atom": 1.0, "centre_eV": -3.97, "lower_mark_eV": -4.6, "upper_mark_eV": -3.2}, "O 2p": {"electrons_per_atom": 5.1, "centre_eV": -2.32, "lower_mark_eV": -4.9, "upper_mark_eV": -0.6}, "Cl 3p": {"electrons_per_atom": 5.7, "centre_eV": -2.67, "lower_mark_eV": -3.5, "upper_mark_eV": -1.8}}, "shares_within_0.3_eV_of_the_valence_band_top_percent": {"O 2p": 94, "Sr 4d": 4, "Cl 3p": 1, "the rest": 2}, "shares_within_0.3_eV_of_the_conduction_band_bottom_percent": {"Sr 4d": 24, "O 2p": 2, "Cl 3p": 1, "B 2p": 1, "the rest": 72}, "shares_of_the_highest_filled_state_percent": {"O 2p": 94, "Cl 3p": 3, "Sr 4d": 2, "the rest": 1}, "shares_of_the_lowest_empty_state_percent": {"Sr 4d": 20, "O 2p": 1, "Cl 3p": 1, "the rest": 78}}, "structure": {"cell": {"a": 10.015, "b": 14.205, "c": 7.429}, "sites": [["Sr", "4a", 0.2391, 0, 0], ["Sr", "4b", 0, 0.3655, 0.25], ["Sr", "4b", 0, 0.6378, 0.25], ["Sr", "8c", 0.1333, 0.1284, 0.5633], ["B", "4a", 0.6298, 0, 0], ["B", "8c", 0.1971, 0.212, 0.971], ["O", "4a", 0.4909, 0, 0], ["O", "8c", 0.1178, 0.1471, 0.8852], ["O", "8c", 0.1459, 0.2994, 0.0135], ["O", "8c", 0.1703, 0.3097, 0.5105], ["O", "8c", 0.1957, 0.4997, 0.1624], ["Cl", "4b", 0, 0.0528, 0.25]], "relaxed_in": "r²SCAN", "starting_structure": "a measured one from the Crystallography Open Database"}, "ground_state": {"method": "r²SCAN", "program": "our DFT code", "energy_above_hull_meV_per_atom": 0, "magnetic_order": "none"}, "notes_on_the_results": {"notes": ["The rest of the states lies in shells that aren't named, such as most elements' outer s, or in no orbital, as between the atoms. At the conduction-band bottom it is so large that the named shells are a poor description. Most metals' empty p shells aren't projected on, so their neighbours' counts and shares take in part of that weight."]}, "run_times": {"this_property": ["Our DFT code, r²SCAN single point with density of states, 2 runs (36 atoms, 36 k-points, 392-point k-mesh for the density of states): 2.5 min each on 16 vCPUs (AMD EPYC).", "Of these, the runs added for the analysis of the shells (methods run: r²SCAN) used 40 vCPU-minutes.", "Of these, the runs added for the analysis of the band edges (methods run: r²SCAN) used 39 vCPU-minutes.", "A calculation may also rest on runs that weren't added for it."]}}